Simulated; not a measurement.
{"formula": "C12H24INaO6", "space_group": "R-3", "property": "surface energy and band edges", "of": {"face": "(0 2 -2 1)", "terminations": ["H, with Na at 0.10 Å, H at 0.75 Å, H at 0.90 Å, H2C at 1.07 Å, HO at 1.21 Å, H at 1.29 Å, H4CO at 1.45 Å, C2O at 1.66 Å and 2 C at 1.96 Å beneath it as cut", "H, with H at 0.75 Å, H at 0.90 Å, H2C at 1.06 Å, HO at 1.21 Å, H at 1.29 Å, H4CO at 1.45 Å, C2O at 1.66 Å and 2 C at 1.96 Å beneath it as cut"]}, "method": {"name": "r²SCAN+rVV10 on a slab", "program": "dft"}, "notes": ["The cut isn't flat, but goes round some atoms.", "The cut breaks 3.2 Na–O (2.32 Å) bonds per nm², besides 2.2 H–I (3.33 Å) contacts, for the two new faces together.", "The slab's two sides differ, so its energy and stress are their means, and any pair of numbers is in the order of the terminations.", "The slab is bare and stoichiometric. A learned potential (PET-OMat) chose its cut.", "The values leave out spin–orbit coupling.", "The remaining notes are on the crystal's structure and ground state.", "The gap in r²SCAN+rVV10 is typically 20 to 30% too narrow, by our tests.", "With spin–orbit coupling a gap in r²SCAN+rVV10 is usually too narrow, so it needn't be nearer the real one than the gap without."], "caution": "Some of these results are doubtful; see the notes after them.", "values": {"mean_surface_energy_J_per_m2": null, "ionisation_energy_eV": null, "electron_affinity_eV": null}, "structure": {"cell": {"a": 10.627, "c": 12.274}, "sites": [["Na", "3a", 0, 0, 0], ["H", "18f", -0.0008, 0.4863, 0.305], ["H", "18f", 0.0159, 0.8857, 0.2509], ["H", "18f", 0.0315, 0.7316, 0.2143], ["H", "18f", 0.0216, 0.7528, 0.7202], ["C", "18f", 0.0149, 0.5262, 0.3885], ["C", "18f", 0.0411, 0.2225, 0.7852], ["O", "18f", 0.0769, 0.2079, 0.8951], ["I", "3b", 0, 0, 0.5]], "relaxed_in": "r²SCAN+rVV10", "starting_structure": "a measured one from the Crystallography Open Database", "slab": {"atoms": 220, "thickness_A": 21.5, "surface_cell": {"a": 10.23, "b": 10.23, "gamma": 117.4}}}, "ground_state": {"method": "r²SCAN+rVV10", "program": "dft", "energy_above_hull_meV_per_atom": 199, "magnetic_order": "none"}, "notes_on_the_results": {"notes": ["As cut, the slab has an electric field inside, from a polar cut or from charge that passes between its sides, and it wasn't relaxed. Another termination of this face needn't have one. Such a field tilts a slab's levels, and makes its energy depend on its thickness. So its figures are unreliable, and none is given as a value.", "The remaining notes are on the crystal's structure and ground state.", "Its volume ends 5% smaller than in the measured structure from which it began."], "on_the_method": {"known_error": "None applies, since it gives no value."}}, "run_times": {"this_property": ["The learned potential PET-OMat, first guess at the structure, which DFT may not use (44 atoms): 11 s on 4 vCPUs (AMD EPYC).", "The learned potential PET-OMat, screening and relaxations of candidate slabs, 7 runs: from 9 s (at most 128 atoms) to 18 min (at most 200 atoms, 10 faces) on 16 vCPUs, summing to 54 min.", "r²SCAN+rVV10 single point, 20 runs: from 7 s (44 atoms, 30 k-points) to 17 min (220 atoms, 36 k-points, cell with vacuum) on 16 vCPUs, summing to 41 min.", "r²SCAN+rVV10 single point (44 atoms, 24 k-points): 23 s on 4 vCPUs (Intel Xeon).", "r²SCAN+rVV10 relaxation in a fixed cell, 6 runs (6 k-points, cell with vacuum): from 54 s (88 atoms, 7 steps) to 4.7 min (176 atoms, 15 steps) on 16 vCPUs (Intel Xeon), summing to 15 min.", "r²SCAN+rVV10 single point with band energies, 4 runs: from 8 s (44 atoms, 3×3×3 k-mesh, bands at 1 k-point) to 3.0 min (176 atoms, 6 k-points, bands at 17 k-points, cell with vacuum) on 16 vCPUs (Intel Xeon), summing to 5.8 min.", "HSE06 single point with band energies (44 atoms, 3×3×3 k-mesh, bands at 2 k-points): 34 s on 16 vCPUs (AMD EPYC).", "HSE06 single point, 3 runs (4 k-points, cell with vacuum): from 41 s (88 atoms) to 2.5 min (132 atoms) on 16 vCPUs, summing to 4.8 min.", "Together these used 32 vCPU-hours.", "These runs were for 5 cuts of its faces together."]}}